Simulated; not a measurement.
{"property": "adsorption energy", "adsorbate": "AlMe2Cl", "adsorbate_name": "chlorodimethylaluminium", "adsorbate_formula": "C2H6AlCl", "surface": "bare monoclinic ZrO₂(001)", "series": ["Adsorption of AlMe2Cl on monoclinic ZrO₂(001), changing how the surface is ended"], "definition": "The energy of the slab with one adsorbate, less those of the relaxed clean slab and the free adsorbate, so that a negative one means binding. It has no zero-point, thermal or spin–orbit term.", "method": "Plane-wave PAW DFT, with a dipole correction and Gaussian smearing of 0.01 eV, extrapolated to none. r²SCAN+rVV10 relaxed the slabs at a cutoff of 570 eV with the Γ point. rev-vdW-DF2, RPBE-D3, HSE06-D3 and ωB97M-V are self-consistent single points on those structures, at 510 eV (570 for ωB97M-V). D3 is the dftd3 library's, with zero damping for RPBE and Becke–Johnson damping for HSE06. The free adsorbate is in a box, at Γ, relaxed from a conformer that the learned potential OrbMol chose. The DFT code's cutoffs are the middle of a smooth edge, and its single points have its search for lower electronic states. The slab's runs have no spin, and that with the adsorbate was tested for a magnetic state.", "slab": "The slab was cut from the bulk crystal, with 4 trilayers, of which the lowest is held. Its back is bare and relaxed. Its cell has 64 O and 32 Zr, and one adsorbate on one side, which is 0.93 per nm².", "search": "The learned potential PET-MAD with D3 and another learned potential proposed poses from 240 starts and 48 further moves. DFT took a few steps in 11 trials, and went on to relax 2. The search was for the whole molecule, and didn't look for its reactions, whose products may lie much lower. Starts were put in contact, so a barrier may lie between the gas and a structure here.", "known_errors": "Against 25 measured energies of small molecules on bare MgO, TiO₂ and ZnO, r²SCAN+rVV10 passed our check. It missed them by 0.12 eV on average (20% of their mean), always binding too strongly, and changes between like cases by 0.08 eV (23%). The other methods' errors in the energies were 9% in rev-vdW-DF2, 17% in RPBE-D3, 24% in HSE06-D3 and 19% in ωB97M-V. None of those adsorbates had Al or Cl, so this case counts as unchecked. In 76 adsorptions of molecules on silicon and, less often, its oxide and nitride, mostly weak ones, the mean differences from our values corrected to CCSD(T) were 8% (0.05 eV) for r²SCAN+rVV10, 10% for rev-vdW-DF2, 12% for ωB97M-V, 15% for RPBE-D3 and 17% for HSE06-D3. In 70 random cases, two searches that were at least as thorough as this one differed by over 0.05 eV in five (by up to 1.2 eV, or about 50%), and in a sixth only one of them found a minimum with the molecule whole. So a lower structure is missed in a few per cent or more. In 25 cases, 1.3 to 2 times the area moved the energy by 0.02 eV on average (1%), and 0.19 at most. In 27 cases on nine crystalline faces, a slab half as thick again moved it by 0.01 eV on average (1%) and 0.08 at most, but on rutile TiO₂(110) the thickness moved it by up to 0.3 eV (12%).", "notes": ["The energies count from a single molecule, but its vapour can be largely dimers or larger clusters, from which it would bind less strongly.", "The energies here count from a higher, metastable form."], "adsorption_energy_eV": {"r²SCAN+rVV10": -3.23, "rev-vdW-DF2": -2.79, "RPBE-D3": -2.51, "HSE06-D3": -3.52, "ωB97M-V": -3.32}, "agreement": "The 5 functionals agree on the sign. They span 1.01 eV, or 31% of r²SCAN+rVV10's value.", "the_same_from_half_of_[AlMe2Cl]2_eV": {"r²SCAN+rVV10": -2.51, "rev-vdW-DF2": -2.15, "RPBE-D3": -1.94, "HSE06-D3": -2.81, "ωB97M-V": -2.63}, "lower_product_from_another_start": {"about": "So in r²SCAN+rVV10 the whole adsorbate is at best metastable. The barrier to this wasn't calculated and may be high, and other products may lie lower.", "binding": "It is split into C2H6Al (bonded to the surface's O) and Cl (bonded to the surface's Zr). Within the adsorbate 1 Al–Cl bond opened. Within the slab 1 Zr–O bond opened and 1 Zr–O bond formed.", "energy_from_the_same_zero_eV": {"r²SCAN+rVV10": -4.03, "rev-vdW-DF2": -3.46, "RPBE-D3": -3.04, "HSE06-D3": -4.28, "ωB97M-V": -4.15}}, "in_r²SCAN+rVV10": {"geometry": {"about": "A bond here is a distance within 0.4 Å of the sum of two covalent radii, or 0.3 Å with H.", "binding": "Its Cl is bonded to 1 Zr of the surface; its Al is bonded to 1 O of the surface. Within the slab 1 Zr–O bond opened and 1 Zr–O bond formed.", "bonds_to_the_surface": {"adsorbate Cl (which had bonds to 1 Al) to surface Zr (which had bonds to 5 O)": {"ang": [2.56], "bond_index_ICOBI": [0.52]}, "adsorbate Al (which had bonds to 2 C and 1 Cl) to surface O (which had bonds to 2 Zr)": {"ang": [1.78], "bond_index_ICOBI": [0.6]}}, "height_of_its_lowest_Cl_over_the_outermost_O_ang": 1.19, "its_most_changed_bonds_free_and_adsorbed_ang": {"Al–Cl": [[2.112, 2.393]], "Al–C": [[1.937, 1.966], [1.937, 1.936]]}, "angles_free_and_adsorbed_deg": {"at its bonded Al": [[116.4, 116.5, 127.1], [102.1, 104.0, 125.7]]}, "largest_move_in_the_slab_but_for_H_ang": {"O": 1.92}, "shortest_distance_to_its_periodic_images_ang": 6.24}, "parts_of_the_energy_eV": {"straining_the_slab": 0.71, "straining_the_adsorbate": 0.99, "between_its_periodic_images_without_the_slab": -0.02, "joining_the_two_in_those_shapes": -4.91}, "rVV10's_term_within_the_whole_eV": -0.4, "bader_charges_e": {"net_on_the_adsorbate's_atoms": 0.12, "at_its_closest_bonds_before_and_after": {"adsorbate Cl (which had bonds to 1 Al)": [-0.85, -0.79], "surface Zr (which had bonds to 5 O)": [2.61, 2.56], "adsorbate Al (which had bonds to 2 C and 1 Cl)": [2.36, 2.43], "surface O (which had bonds to 2 Zr)": [-1.27, -1.51]}}, "dipole_of_the_free_adsorbate_debye": 2.09, "shift_of_the_vacuum_level_on_adsorption_eV": 0.03, "structure": {"about": "In Å, from the slab's nearest atom, with z along the outward normal.", "cell_ang": [[10.255, 0.0, 0.0], [0.0, 10.464, 0.0], [0.0, 0.0, 31.0]], "adsorbate": ["Al 0.59 0.46 1.62", "C -0.78 0.94 2.90", "H -1.35 0.06 3.22", "H -1.50 1.64 2.46", "H -0.37 1.41 3.79", "C 2.16 -0.67 1.99", "H 2.56 -0.22 2.91", "H 3.02 -0.69 1.31", "H 1.93 -1.71 2.24", "Cl 1.60 2.55 1.05"], "nearest_atoms_of_the_slab": ["O 0.00 0.00 0.00", "Zr 1.00 4.10 -0.91", "O 2.78 -2.65 -0.35", "O 5.35 -0.40 -0.10", "Zr 1.38 -1.35 -0.93", "O 2.62 0.04 -1.55", "O -2.30 2.65 -0.42", "O 0.45 2.45 -2.04", "O 4.76 2.57 -0.08", "Zr 4.45 1.04 -1.23", "O -0.12 5.35 0.02", "Zr -1.16 1.32 -1.25", "O 2.49 5.14 -1.62"]}}, "orbital_levels_from_the_vacuum_eV": {"about": "A thin slab's edges differ from a thick crystal's, and may be those of either face. An empty level within 1.2 eV of the vacuum is left out.", "r²SCAN+rVV10": {"clean_slab_over_the_whole_zone": {"highest_filled": -7.34, "lowest_empty": -3.36}, "free_adsorbate": {"highest_filled": -6.88}, "with_the_adsorbate_on_the_mesh": {"highest_filled": -7.07, "lowest_empty": -3.39, "shares_of_those_on_the_adsorbate": [0.93, 0.0]}}, "HSE06": {"clean_slab_over_the_whole_zone": {"highest_filled": -8.05, "lowest_empty": -2.99}, "free_adsorbate": {"highest_filled": -7.51}, "with_the_adsorbate_on_the_mesh": {"highest_filled": -7.69, "lowest_empty": -3.04, "shares_of_those_on_the_adsorbate": [0.93, 0.0]}}}, "runs_below": "They are those on the slab with its adsorbate, and any that ran out of memory. The references' had like inputs, and are left out with their warnings. The first steps were stopped after six on purpose, which the DFT code can call a failure.", "run_times": ["relaxations with a learned potential, and not DFT (106 atoms): 54 s on one shared H100.", "search for poses with the learned potential PET-MAD-S 1.6.0 and D3 (106 atoms): 1,551 s on 16 vCPUs (AMD EPYC).", "r²SCAN+rVV10 first steps from several poses in the DFT code, 4 runs (106 atoms): 107 to 495 s each on 8 vCPUs (AMD EPYC).", "r²SCAN+rVV10 relaxation, 2 runs (106 atoms): 115 to 274 s each on 8 vCPUs (AMD EPYC).", "r²SCAN+rVV10 single point, 2 runs (106 atoms): 190 to 264 s each on 8 vCPUs (AMD EPYC).", "rev-vdW-DF2 and RPBE single points, 2 runs (106 atoms): 55 to 57 s each on 8 vCPUs (AMD EPYC).", "HSE06 single point, 2 runs (106 atoms): 14 to 18 s each on one H200.", "ωB97M-V single point, 2 runs (106 atoms): 26 s each on one H200.", "run in the DFT code that needed more memory: 62 s on 8 vCPUs (AMD EPYC)."]}